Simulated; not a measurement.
{"formula": "Y5AlSi2", "space_group": "I4/mcm", "property": "plasma frequency and Fermi velocity", "method": {"name": "r²SCAN", "program": "The DFT code and BoltzTraP2 26.3.1", "known_error": "In our tests on 28 metals, its plasma frequencies missed the measured ones by 13% in the median and were mostly too high, most of all in the magnets Fe and FeSn, at 1.7 and 2.6 times the measured."}, "notes": ["BoltzTraP2 interpolated the bands from 148 irreducible k-points. The sums over the Fermi surface are at 300 K, without spin–orbit coupling. The plasma frequency is Drude's, unscreened. All electrons are taken to have one mean free path λ, which isn't calculated. Correlations that make electrons heavier are left out.", "These are the figures of the magnetic order that is given, and can change much with that order."], "structure": {"cell": {"a": 7.672, "c": 13.869}, "sites": [["Y", "4c", 0, 0, 0], ["Y", "16l", 0.1685, 0.6685, 0.1407], ["Al", "4a", 0, 0, 0.25], ["Si", "8h", 0.3714, 0.8714, 0]], "relaxed_in": "r²SCAN", "starting_structure": "a calculated one from the Alexandria database"}, "values": {"plasma_frequency_eV": 1.59, "rms_fermi_velocity_1e5_m_per_s": 2.23, "resistivity_times_mean_free_path_1e-16_ohm_m2": 47.8, "lowest_plasma_frequency_eV": 1.27, "highest_plasma_frequency_eV": 1.72, "resistivity_times_mean_free_path_along_best_axis_1e-16_ohm_m2": 41.8, "resistivity_times_mean_free_path_along_worst_axis_1e-16_ohm_m2": 66.8}, "ground_state": {"method": "r²SCAN", "program": "dft", "energy_above_hull_meV_per_atom": 18, "magnetic_order": "antiferromagnetic"}, "notes_on_the_results": {"notes": ["The plasma frequency is 1.72 eV in the ab plane and 1.27 along c, with a root mean square of 1.59. On their own k-mesh, these sums have 0.49 states per eV and atom at the Fermi level.", "The resistivity times λ is 41.8 × 10⁻¹⁶ Ω m² in the ab plane and 66.8 along c, with a harmonic mean of 47.8.", "The remaining notes are on the crystal's structure and ground state.", "Each spin is spread over several atoms or lies between them. The spin density's absolute value adds up to 0.77 μB per formula unit, and the moments within atomic spheres, without their signs, to 0.17. The state that counts as parallel spins has a net moment of 0.67 μB per formula unit. DFT often gives a metal weak moments that the real one lacks, so this one's may not be real.", "Another opposed order of its spins, which wasn't relaxed, may lie as low, and would have somewhat different moments and bands."]}, "run_times": {"this_property": ["r²SCAN single point with band energies, 3 runs (16 atoms, 245 k-points, spin-polarised): from 5.4 min (bands at 27 k-points) to 7.2 min (bands at 148 k-points) on 4 vCPUs (Intel Xeon), summing to 19 min.", "r²SCAN single point with band energies, 2 runs (16 atoms, 245 k-points, bands at 320 k-points, spin-polarised): 2.4 to 2.9 min each on 16 vCPUs (Intel Xeon).", "BoltzTraP2, band interpolation and Boltzmann transport, 3 runs (16 atoms, 18 bands): from 6 s (27 irreducible k-points) to 6 s (148 irreducible k-points) on 4 vCPUs (AMD EPYC), summing to 18 s.", "Together these used 2.7 vCPU-hours."]}}